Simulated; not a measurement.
{"formula": "K2ReF6", "space_group": "P-3m1", "property": "magnetic ground state among collinear orders", "method": {"name": "r²SCAN", "program": "our DFT code", "known_error": "On insulators without a U in our tests, it told rightly whether a magnet has a net moment or is an antiferromagnet in 124 of 135, missed measured ordered moments by 0.4 μB on average, and gave an order to 9 of 22 that really have none. Its competing phases and elements may have used one too. Put on one zero, their energies agreed within 0.13 meV per atom in nine of ten, but about one magnetic run in fifty ended in another state."}, "notes": ["The moments are spins alone, and a site's is that within a sphere whose radius is about 0.4 of its atom's shortest bond. That holds only a third to three quarters of a 4d or 5d ion's spin.", "The values with spin–orbit coupling rest on a further run, with no atom moved and the spins started along c. All the others leave it out.", "With spin–orbit coupling a gap in r²SCAN is usually too narrow, so it needn't be nearer the real one than the gap without.", "The magnetic orders were compared without spin–orbit coupling, which is strong on Re, and can change which is lowest."], "caution": "Some of these results are doubtful; see the notes after them.", "structure": {"cell": {"a": 5.851, "c": 4.523}, "sites": [["K", "2d", "1/3", "2/3", 0.2909], ["Re", "1a", 0, 0, 0], ["F", "6i", 0.164, 0.836, 0.7699]], "relaxed_in": "r²SCAN", "starting_structure": "a measured one from the Crystallography Open Database"}, "values": {"magnetic_order": "antiferromagnetic", "kind_of_order_is_decided_in_this_method": true, "net_moment_μB_per_formula_unit": 0.0, "site_moments_μB": {"Re": [1.47, -1.47], "F": [0.07, -0.07]}, "with_spin_orbit": {"sizes_of_spin_moments_μB": {"Re": 1.44}}, "without_it_on_the_same_k_points": {"sizes_of_spin_moments_μB": {"Re": 1.47}}, "list_of_orders": [{"order": "the ground state's order (spins opposed in all of the Re–Re pairs at 4.52 Å and 2/3 at 5.85 Å)", "energy_meV_per_magnetic_atom": -1.9}, {"order": "spins opposed in none of the Re–Re pairs at 4.52 Å and 2/3 at 5.85 Å", "energy_meV_per_magnetic_atom": -1.2}, {"order": "spins opposed in all of the Re–Re pairs at 4.52 Å and none at 5.85 Å", "energy_meV_per_magnetic_atom": -0.8}, {"order": "parallel spins", "energy_meV_per_magnetic_atom": 0}]}, "ground_state": {"method": "r²SCAN", "program": "our DFT code", "energy_above_hull_meV_per_atom": 0}, "notes_on_the_results": {"notes": ["By their coarse meshes of k-points, the list's energies can be several meV off.", "Only estimates put some other structures of this formula higher, so one may still be lower. They rest partly on stored DFT results in our DFT code's r²SCAN+rVV10 and VASP's r²SCAN, shifted by a fit to the scale of our DFT code's r²SCAN, and partly on a structure that a learned potential relaxed, and DFT didn't.", "Spins are opposed in all of the Re–Re pairs at 4.52 Å and in 2/3 at 5.85 Å. The spins form alternating (011) layers, 3.4 Å apart.", "This is the lowest state found from five collinear starts. The list's distances and energies, per Re, are from rougher runs with fewer k-points, on the structure relaxed from parallel spins. With the full k-points, and relaxed only where that promised a gain, this state lies 1.9 meV per Re below parallel spins. Relaxing this order promised next to no gain, so its structure is the one to which the parallel start relaxed. The list leaves out the state without moments, which lies at +1953.", "Without a U, the gap in r²SCAN of a compound with moments on an open d shell can be several times too narrow."]}}